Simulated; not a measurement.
{"formula": "K2ReBr2Cl4", "space_group": "C2/m", "property": "effective masses", "method": {"name": "r²SCAN+rVV10 without spin–orbit coupling or phonons, as the bare bands' conductivity masses, averaged over each edge's carriers at 300 K", "program": "The DFT code and BoltzTraP2 26.3.1", "known_error": "We have no test on magnets, whose masses depend strongly on the functional."}, "notes": ["A carrier's mass is the harmonic mean over directions.", "The distance to the next band is the least at one k-point, among the states within 0.1 eV of the edge.", "Spin–orbit coupling on its heavy atoms can change the masses markedly.", "The moments are held in their order, which a real crystal may have lost at 300 K. Another order, even of nearly the same energy, can halve or double a heavy mass.", "Values are capped at 50 mₑ. A heavier mass is only rough, and the interpolation's noise can make it far too light.", "The remaining notes are on the crystal's structure and ground state.", "Without a U, the gap in r²SCAN+rVV10 of a compound with moments on an open d shell can be several times too narrow.", "With spin–orbit coupling a gap in r²SCAN+rVV10 is usually too narrow, so it needn't be nearer the real one than the gap without.", "The magnetic orders were compared without spin–orbit coupling, which is strong on Re, and can change which is lowest.", "r²SCAN+rVV10 can choose the wrong magnetic order, or give one to a crystal that really has none."], "values": {"electron_mass_mₑ": 2.5, "electron_masses_by_direction_mₑ": {"along b": 1.6, "along c": 1.9, "normal to the bc plane": "over 50"}, "electron_density_of_states_mass_mₑ": 3.5, "effective_density_of_conduction_states_at_300_K_per_cm3": 1.6e+20, "distance_to_the_next_conduction_band_of_its_spin_eV": 0.04, "hole_mass_mₑ": 2.2, "hole_masses_by_direction_mₑ": {"along b": 1.4, "along c": 1.5, "normal to the bc plane": "over 50"}, "hole_density_of_states_mass_mₑ": 3.3, "effective_density_of_valence_states_at_300_K_per_cm3": 1.5e+20, "distance_to_the_next_valence_band_of_its_spin_eV": 0.16}, "structure": {"cell": {"a": 12.241, "b": 6.957, "c": 7.043, "beta": 124.94}, "sites": [["K", "4i", 0.2492, 0, 0.7693], ["Re", "2a", 0, 0, 0], ["Br", "4i", 0.2485, 0, 0.2964], ["Cl", "8j", 0.0235, 0.2393, 0.788]], "relaxed_in": "r²SCAN+rVV10", "starting_structure": "a calculated one from the Alexandria database"}, "ground_state": {"method": "r²SCAN+rVV10", "program": "dft", "energy_above_hull_meV_per_atom": 3, "magnetic_order": "antiferromagnetic"}, "notes_on_the_results": {"notes": ["Electrons: 1.57 mₑ along b, 1.90 along c and over 58 normal to the bc plane, with a harmonic mean of 2.54. Their density-of-states mass, with all bands and valleys, is 3.47 mₑ. At the edge's own wavevector, the next band of its spin lies 0.18 eV higher. Among the states within 0.1 eV of the edge, that vertical distance falls to about 0.04 eV.", "Holes: 1.36 mₑ along b, 1.54 along c and over 2900 normal to the bc plane, with a harmonic mean of 2.17. Their density-of-states mass, with all bands and valleys, is 3.28 mₑ. At the edge's own wavevector, the next band of its spin lies 0.35 eV lower. Among the states within 0.1 eV of the edge, that vertical distance falls to about 0.16 eV.", "The magnetic cell is twice as large as the crystal's primitive cell. That folds the bands, so the next band can be the same one, brought from another wavevector."]}, "run_times": {"this_property": ["r²SCAN+rVV10 single point with band energies, 6 runs (18 atoms, 90 k-points, spin-polarised): from 19 s (bands at 33 k-points) to 2.3 min (bands at 255 k-points) on 16 vCPUs, summing to 6.3 min.", "BoltzTraP2, band interpolation and Boltzmann transport (18 atoms, 12 bands, 486 irreducible k-points): 4 s on 4 vCPUs (AMD EPYC).", "Together these used 1.7 vCPU-hours."]}}